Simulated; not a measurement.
{"formula": "GaAlO3", "space_group": "C2/m", "property": "point defect", "of": {"defect": "interstitial Al"}, "method": {"name": "DD-RSH-CAM supercell at one k-point, with the atoms relaxed from where r²SCAN left them after a search in PBEsol, and corrected for its size, with r²SCAN's changes of energy in a larger supercell of 190 atoms", "program": "VASP 6.6.1, with our DFT code for the band gap and the permittivities, and pydefect 0.10.1 for the correction", "known_error": "This sort of defect wasn't checked systematically, but donors' levels deeper than 0.1 eV were 0.4 eV from measured ones on average, and anion vacancies' 0.2 eV; those tests had no larger supercell and no relaxation in the hybrid."}, "notes": ["Charges from +3 to +1 were calculated, in a supercell of 100 atoms whose images lie 10.3 Å apart. There, at one mean-value k-point, away from Γ, VASP relaxed 24 defect structures with PBEsol, and then, with r²SCAN, the best at each charge that the defect held. A relaxation stops, often at its first step in the second functional, once it is predicted to gain under 4 meV more in the first or 8 meV in the second, and that gain is counted. One that runs out of steps may have up to 50 meV left. The size correction (after Kumagai and Oba) uses a static permittivity of 8.4 to 11.1 by axis.", "Each charge's spin was chosen at a k-point that splits degenerate levels, and in PBEsol unless another came close there, so a higher one may be the true one. Only its likeliest places were calculated, so a lower one may have been missed. Only the nearest neighbours are listed, so longer bonds may be left out.", "In our tests on nine oxides of Zn, Cd or main-group metals, DD-RSH-CAM's gap was always wider than the measured one, by 0.7 eV on average. So this gap may be too wide, and levels may lie nearer one edge or both than is given.", "The remaining notes are on the crystal's structure and ground state.", "The gap in r²SCAN is typically 20 to 30% too narrow, by our tests."], "caution": "Some of these results are doubtful; see the notes after them.", "values": {"host_band_gap_eV": 7.01, "stable_charges": null, "transition_levels": [{"charges": "+3/+1", "above_valence_band_eV": 5.21, "below_conduction_band_eV": 1.81}, {"charges": "+1/0", "above_valence_band_eV": null, "below_conduction_band_eV": null}]}, "structure": {"cell": {"a": 12.003, "b": 2.954, "c": 5.724, "beta": 104.26}, "sites": [["Ga", "4i", 0.0915, 0, 0.2969], ["Al", "4i", 0.3399, 0, 0.1816], ["O", "4i", 0.1651, 0, 0.6174], ["O", "4i", 0.1751, 0, 0.0611], ["O", "4i", 0.4988, 0, 0.2409]], "relaxed_in": "r²SCAN", "starting_structure": "an ordered model of a disordered alloy, made by putting other elements into a structure from the Materials Project or the Crystallography Open Database and relaxing it with the learned potential PET-OMat"}, "ground_state": {"method": "r²SCAN", "program": "our DFT code", "energy_above_hull_meV_per_atom": 2, "magnetic_order": "none"}, "notes_on_the_results": {"notes": ["VASP then relaxed the perfect cell and three of the defect's structures in DD-RSH-CAM, on the same lattice. The perfect cell's atoms moved by up to 0.04 Å, which gained 0.17 eV, and the defect's structures were given the same moves beforehand. The valence-band top is the perfect cell's highest level, moved by r²SCAN's step from its k-point to the true top. The gap of 7.01 eV is DD-RSH-CAM's by our DFT code on r²SCAN's structure, plus the 0.06 eV by which relaxing widened it at the cell's k-point. DD-RSH-CAM's share of exact exchange falls from 100% at short range to 30% at long range, which is the inverse of the crystal's electronic permittivity, and is half way between at 0.3 Å.", "The study in r²SCAN has these doubts. No charge more negative than +1 was calculated. The defect may rearrange again to take more carriers, so which of those are stable isn't known. The hybrid started only from its structures, so a level beside a charge of 0 isn't settled here either.", "With r²SCAN, VASP also relaxed the states that are stable or nearly so in a larger supercell, of 190 atoms whose images lie 13.1 Å apart, and corrected them likewise. That changed their energies by +0.14 eV at +3, +0.05 eV at +2 and −0.03 eV at +1. DD-RSH-CAM wasn't run in that cell, and its energies at those charges are given the same changes.", "As the Fermi level rises through the gap, the defect's charge seems to go from +3 to +1, then 0. (+3/+1) lies 5.21 eV above the valence-band top and 1.81 eV below the conduction-band bottom. It takes more than one electron at once (negative U), and there the charge +2 lies 0.25 eV higher. (+1/0) is shallow: no supercell had that charge, and a hydrogen-like model with a calculated band mass of 0.35 free-electron masses binds it by roughly 0.053 eV. No negative state was found to be stable in the gap.", "Counting from the valence-band top, the study from r²SCAN's energies, in HSE06's gap of 5.1 eV, has (+3/+1) at 3.77 eV; (+1/0) shallow, about 0.053 eV from the conduction-band bottom by a hydrogen-like model. That puts (+3/+1) 1.37 eV below HSE06's conduction-band bottom. Not all of that study's levels are settled.", "At a charge of +3, it has 4 O at 1.76 to 1.84 Å, and one Ga atom has moved 1.6 Å away from it. At a charge of +1, it has 5 O at 1.76 to 2.15 Å, and one Ga atom has moved 1.5 Å away from it.", "The defect's own relaxation in DD-RSH-CAM gained 0.36 eV at +3, 0.23 eV at +2 and 0.25 eV at +1.", "The following capture's numbers are only for information, and aren't settled, since one of its two states isn't counted as stable. At a charge of +1 the defect can capture a hole from the valence-band top, which frees 4.96 eV. The atoms then move, by 2.2 amu^½ Å in mass-weighted distance, and give 1.52 eV to phonons, so the emission peaks at 3.44 eV. Of that relaxation, 0.38 eV is the correction for the cell's size, mostly for the ions' polarisation beyond it. The motion and its forces are only those within the cell. By the forces that set off that motion, the phonons' mean energy is 78 meV, and so the Huang–Rhys factor is 19. That makes the band 0.81 eV wide at half its height in the cold, and 0.85 eV at 300 K. The two states' parabolas cross 1.9 eV up, which is the classical barrier to capture without light. Any error in DD-RSH-CAM's gap passes into these energies. This capture is at the level (+2/+1), 4.96 eV above the valence-band top and 2.06 eV below the conduction-band bottom. That isn't among the levels above, since the state at a charge of +2 misses being stable by 0.25 eV where it comes nearest. In that state, with one unpaired electron and 39% of the atoms' spin on one Ga, it has 5 O at 1.76 to 2.08 Å, and one Ga atom has moved 1.4 Å away from it.", "No run was made at a charge of 0, so a deeper state there isn't ruled out. No run was made at a negative charge, since the search stops where PBEsol shows no level of the defect's own for more electrons, so such a state isn't ruled out. No search was made for a distortion that traps its electron on the host's atoms, and one so light is taken to stay free."]}, "run_times": {"this_property": ["Our DFT code, r²SCAN DFPT permittivity and Born charges with their ground state (10 atoms, 96 k-points, further k-points of its own for the field's response): 9 s on 16 vCPUs (AMD EPYC).", "Our DFT code, RPA@r²SCAN dielectric matrix at one q-point with its ground state (10 atoms, 6 k-points, 883 empty bands, 150 eV screening cutoff): 12 s on 4 vCPUs (AMD EPYC).", "Our DFT code, DD-RSH-CAM single point (10 atoms, 80 k-points): 31 s on 16 vCPUs (AMD EPYC).", "Our DFT code, DD-RSH-CAM's screened stand-in single point with band energies (10 atoms, 80 k-points, bands at 3 k-points): 37 s on 16 vCPUs (AMD EPYC).", "Our DFT code, r²SCAN single point (10 atoms, 96 k-points): 6 s on 4 vCPUs (AMD EPYC).", "Our DFT code, HSE06 single point with band energies (10 atoms, 80 k-points, bands at 3 k-points): 32 s on 16 vCPUs (AMD EPYC).", "Our DFT code, r²SCAN single point with band energies (10 atoms, 200 k-points, bands at 4 k-points): 9 s on 4 vCPUs (AMD EPYC).", "Our DFT code, r²SCAN DFPT Γ-point phonons, permittivity and Born charges with their ground state (10 atoms, 96 k-points, further k-points of its own for the field's response): 14 s on 16 vCPUs (AMD EPYC).", "pydefect, finite-size charge corrections, 35 runs: 2 to 4 s each on 4 vCPUs, summing to 93 s.", "Its runs, timed or not, include those on the perfect crystal, and the semilocal search for the defect's structures."]}}